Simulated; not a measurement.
{"formula": "C9H20O4S2", "space_group": "P-1", "property": "effective masses", "method": {"name": "r²SCAN+rVV10 without spin–orbit coupling or phonons, as the bare bands' conductivity masses, averaged over each edge's carriers at 300 K", "program": "The DFT code and BoltzTraP2 26.3.1"}, "notes": ["A carrier's mass is the harmonic mean over directions.", "The distance to the next band is the least at one k-point, among the states within 0.1 eV of the edge.", "Coordinates of k are in the reciprocal axes of the conventional cell.", "The remaining notes are on the crystal's structure and ground state.", "In a crystal of molecules, the gap in r²SCAN+rVV10 was typically 35 to 45% narrower than by G₀W₀ in our tests."], "caution": "Some of these results are doubtful; see the notes after them.", "values": {"electron_mass_mₑ": 1.0, "electron_masses_by_direction_mₑ": {"at 2° from b": 0.76, "at 11° from [101]": 1.0, "at 22° from a": 1.7}, "electron_density_of_states_mass_mₑ": 1.1, "effective_density_of_conduction_states_at_300_K_per_cm3": 2.8e+19, "conduction_bottom_at": "Γ", "distance_to_the_next_conduction_band_eV": 0.25, "hole_mass_mₑ": 5.5, "hole_masses_by_direction_mₑ": {"along a": 2.4, "at 8° from the normal to the ac plane": 12, "at 10° from c": 21}, "hole_density_of_states_mass_mₑ": 5.9, "effective_density_of_valence_states_at_300_K_per_cm3": 3.6e+20, "valence_top_at": "zone-boundary point k = (0, 0, 0.5)", "distance_to_the_next_valence_band_eV": 0.01}, "structure": {"cell": {"a": 5.413, "b": 7.914, "c": 13.654, "alpha": 97.12, "beta": 95.99, "gamma": 90.72}, "sites": [["C", "2i", 0.0274, 0.2505, -0.0003], ["C", "2i", 0.0418, 0.2759, 0.1127], ["C", "2i", 0.176, 0.1567, 0.6037], ["C", "2i", 0.2399, 0.7611, 0.0488], ["C", "2i", 0.2514, 0.7864, 0.1618], ["C", "2i", 0.2707, 0.651, 0.5654], ["C", "2i", 0.3122, 0.2852, 0.1574], ["C", "2i", 0.3355, 0.6769, 0.677], ["C", "2i", 0.4399, 0.171, 0.6555], ["H", "2i", 0.0506, 0.6068, 0.8622], ["H", "2i", 0.0556, 0.8295, 0.8616], ["H", "2i", 0.1237, 0.1348, 0.9745], ["H", "2i", 0.0694, 0.6528, 0.5501], ["H", "2i", 0.1265, 0.355, 0.9738], ["H", "2i", 0.0732, 0.2719, 0.623], ["H", "2i", 0.0747, 0.0476, 0.6231], ["H", "2i", 0.1642, 0.6802, 0.1908], ["H", "2i", 0.1653, 0.9043, 0.1901], ["H", "2i", 0.1839, 0.14, 0.5235], ["H", "2i", 0.2634, 0.5726, 0.7121], ["H", "2i", 0.268, 0.7973, 0.7111], ["H", "2i", 0.3367, 0.6449, 0.0246], ["H", "2i", 0.3391, 0.8669, 0.0239], ["H", "2i", 0.3326, 0.5289, 0.5318], ["H", "2i", 0.3509, 0.7523, 0.5301], ["H", "2i", 0.41, 0.168, 0.1371], ["H", "2i", 0.4149, 0.3929, 0.1366], ["H", "2i", 0.4564, 0.7184, 0.3608], ["H", "2i", 0.4546, 0.9441, 0.3605], ["O", "2i", 0.2308, 0.1667, 0.3237], ["O", "2i", 0.2342, 0.4787, 0.3221], ["O", "2i", 0.3181, 0.0496, 0.8155], ["O", "2i", 0.3195, 0.3625, 0.8142], ["S", "2i", 0.3383, 0.3154, 0.2894], ["S", "2i", 0.433, 0.2003, 0.7863]], "relaxed_in": "r²SCAN+rVV10", "starting_structure": "a measured one from the Crystallography Open Database"}, "ground_state": {"method": "r²SCAN+rVV10", "program": "dft", "energy_above_hull_meV_per_atom": 111, "magnetic_order": "none"}, "notes_on_the_results": {"notes": ["The remaining notes are on the crystal's structure and ground state.", "Its volume ends 7% smaller than in the measured structure from which it began. The calculation leaves out thermal and zero-point expansion."], "on_the_method": {"known_error": "We have no test on crystals of molecules or on bands as narrow as its holes', whose masses depend strongly on the functional, and whose real carriers often hop as small polarons."}}, "run_times": {"this_property": ["r²SCAN+rVV10 single point with band energies, 5 runs (70 atoms, 18 k-points): from 47 s (bands at 61 k-points) to 1.8 min (bands at 266 k-points) on 16 vCPUs (Intel Xeon), summing to 6.6 min.", "BoltzTraP2, band interpolation and Boltzmann transport (70 atoms, 8 bands, 586 irreducible k-points): 6 s on 4 vCPUs (AMD EPYC).", "Together these used 1.8 vCPU-hours."]}}